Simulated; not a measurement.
{"formula": "InAlSb2", "space_group": "R3m", "property": "shifts of the vibrations at Γ with pressure", "method": {"name": "harmonic modes at Γ, from force constants by displacements in r²SCAN+rVV10, in cells with 2% less and more volume, with the shape and atoms relaxed", "program": "The DFT code, with our own scripts for the modes and their slopes", "known_error": "In our tests on 14 insulators without moments, half of 62 measured slopes, all under 10 cm⁻¹ per GPa, were met within 0.4, and nine in ten within 1.1."}, "notes": ["A Grüneisen parameter is −d ln ν/d ln V, and a slope is that times the frequency over the bulk modulus, both at zero pressure and 0 K.", "Under 50 cm⁻¹ neither a Grüneisen parameter nor a slope counts as a value, since a small error in the forces can change them much.", "In our tests, two codes' Grüneisen parameters differed by up to 0.15 for lines above 170 cm⁻¹, and mostly by up to 0.4 for those from 90 to 150, and none under 90 was compared. For a line near 90 cm⁻¹ that pressure softens fast, they were −5.9 and −4.4.", "Polar modes are taken at their transverse frequencies.", "The values leave out spin–orbit coupling.", "The remaining notes are on the crystal's structure and ground state.", "Without spin–orbit coupling, a narrow gap in r²SCAN+rVV10 of a compound of Sb, Te, Hg or Tl can be too wide as well as too narrow.", "With spin–orbit coupling a gap in r²SCAN+rVV10 is usually too narrow, so it needn't be nearer the real one than the gap without."], "structure": {"cell": {"a": 4.48, "c": 21.959}, "sites": [["In", "3a", 0, 0, 0], ["Al", "3a", 0, 0, 0.4989], ["Sb", "3a", 0, 0, 0.1285], ["Sb", "3a", 0, 0, 0.6199]], "relaxed_in": "r²SCAN+rVV10", "starting_structure": "a calculated one from the Alexandria database"}, "values": {"highest_mode_slope_cm-1_per_GPa": 6.5, "highest_mode_gruneisen_parameter": 1.07, "least_gruneisen_parameter_of_modes_from_50_cm-1": 0.8, "modes": [{"frequency_cm-1": 41, "symmetry": "E", "allowed_in": "Raman and infrared", "gruneisen_parameter": null, "slope_cm-1_per_GPa": null, "kinetic_energy_and_motion": "Sb 69%, In 21%"}, {"frequency_cm-1": 145, "symmetry": "A1", "allowed_in": "Raman and infrared", "gruneisen_parameter": 0.8, "slope_cm-1_per_GPa": 2.2, "kinetic_energy_and_motion": "Sb 91%"}, {"frequency_cm-1": 172, "symmetry": "A1", "allowed_in": "Raman and infrared", "gruneisen_parameter": 1.47, "slope_cm-1_per_GPa": 5.0, "kinetic_energy_and_motion": "In 63%, Sb 36%; stretches In–Sb"}, {"frequency_cm-1": 186, "symmetry": "E", "allowed_in": "Raman and infrared", "gruneisen_parameter": 1.21, "slope_cm-1_per_GPa": 4.4, "kinetic_energy_and_motion": "Sb 50%, In 50%; stretches In–Sb"}, {"frequency_cm-1": 295, "symmetry": "E", "allowed_in": "Raman and infrared", "gruneisen_parameter": 1.42, "slope_cm-1_per_GPa": 8.2, "kinetic_energy_and_motion": "Al 82%, Sb 18%; stretches Al–Sb"}, {"frequency_cm-1": 314, "symmetry": "A1", "allowed_in": "Raman and infrared", "gruneisen_parameter": 1.07, "slope_cm-1_per_GPa": 6.5, "kinetic_energy_and_motion": "Al 90%; stretches Al–Sb"}], "bulk_modulus_GPa": 51, "percent_change_of_axes_for_1_percent_of_volume": {"a": 0.34, "c": 0.32}}, "ground_state": {"method": "r²SCAN+rVV10", "program": "dft", "energy_above_hull_meV_per_atom": 15, "magnetic_order": "none"}, "notes_on_the_results": {"notes": ["A separate calculation of its harmonic spectrum, by frozen waves, found no imaginary mode at its own wavevectors.", "The remaining notes are on the crystal's structure and ground state.", "The crystal lies 15 meV per atom above another structure of this formula, one from Alexandria in space group I-42d."]}, "run_times": {"this_property": ["r²SCAN+rVV10 relaxation in a fixed cell, 5 runs (4 atoms, 338 k-points): from 8 s (1 step) to 15 s (4 steps) on 4 vCPUs (AMD EPYC), summing to 56 s.", "r²SCAN+rVV10 finite-difference Γ-point phonons with their ground state, 4 runs (4 atoms): from 19 s (196 k-points) to 47 s (864 k-points) on 16 vCPUs (AMD EPYC), summing to 2.5 min.", "Together these used 44 vCPU-minutes."]}}